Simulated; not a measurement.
{"formula": "ZnGaAlTe4", "space_group": "I-4", "property": "refractive index and optical absorption", "method": {"name": "r²SCAN+rVV10 by independent particles, moved to HSE06's gap, without excitons, local fields, phonons or spin–orbit coupling", "program": "dft", "known_error": "In our tests on 54 crystals with direct gaps over 1.2 eV, it missed the refractive index measured below the gap by 3% on average, while Abbe numbers were about a quarter too high, and absorption near the edge was often only half the measured."}, "notes": ["If p, d or f levels of Te form a band edge, spin–orbit coupling mixes them, which can shrink the spread between polarisations.", "The onsets share the error of HSE06's gap. In our tests on 150 semiconductors to which it gave 1 to 4 eV, HSE06 missed the measured gap by 0.3 eV on average, and was up to about 1 eV too narrow in ionic ones.", "The remaining notes are on the crystal's structure and ground state.", "The gap in r²SCAN+rVV10 is typically 20 to 30% too narrow, by our tests.", "With spin–orbit coupling a gap in r²SCAN+rVV10 is usually too narrow, so it needn't be nearer the real one than the gap without."], "caution": "Some of these results are doubtful; see the notes after them.", "structure": {"cell": {"a": 5.988, "c": 11.8}, "sites": [["Zn", "2a", 0, 0, 0], ["Ga", "2b", 0, 0, 0.5], ["Al", "2c", 0, 0.5, 0.25], ["Te", "8g", 0.2336, 0.2634, 0.6335]], "relaxed_in": "r²SCAN+rVV10", "starting_structure": "a calculated one, made by putting other elements into a structure from the Materials Project or the Crystallography Open Database and relaxing it with the learned potential PET-OMat"}, "values": {"refractive_index_at_long_wavelengths": 2.85, "electronic_permittivity": 8.11, "refractive_index_at_589_nm": 3.27, "refractive_index_at_589_nm_by_polarisation": {"across c": 3.25, "along c": 3.31}, "birefringence_at_long_wavelengths": 0.018, "birefringence_at_589_nm": 0.058, "abbe_number": null, "onset_of_direct_absorption_at_1_per_μm_eV": 2.12, "onset_above_band_gap_eV": 0.33, "onset_of_direct_absorption_at_10_per_μm_eV": 2.69, "direct_absorption_at_589_nm_per_μm": 0.92, "efficiency_of_an_ideal_solar_cell_0.5_μm_thick_by_direct_absorption_percent": 16.6}, "ground_state": {"method": "r²SCAN+rVV10", "program": "dft", "energy_above_hull_meV_per_atom": 1, "magnetic_order": "none"}, "notes_on_the_results": {"notes": ["Every transition is moved up by 0.42 eV, which makes the least direct gap 2.03 eV, as in HSE06. The band gap in HSE06 is 1.79 eV, and without phonons nothing is absorbed between the two.", "The transition across r²SCAN+rVV10's least direct gap, at Γ, is allowed: its Kane energy 2|p|²/m is 3.93 eV, as a mean over polarisations (5.9 across c and 0.00 along c). That is summed over the 2 transitions within about 0.03 eV of the lowest. Another strong transition lies only 0.13 eV higher, and isn't counted.", "Some polarisation reaches 1 per μm at 2.08 eV, and at 2.18 eV all of them do, a spread of 0.11 eV. By axis, it is first reached at 2.08 eV across c and 2.18 eV along c.", "Up to 9 eV, the mean ε₂, smoothed, has a peak of 14 at 5.2 eV.", "Light of 589 nm lies above the direct gap, so the index there is the real part of a complex one, which we haven't tested and which can change fast with the wavelength. The mean index rises by 0.3745 from 656 to 486 nm, for an Abbe number of 6.1, which doesn't count, since the crystal absorbs at or near those wavelengths.", "Sunlight (AM1.5G) offers 20.0 mA/cm² above the band gap of 1.79 eV, of which a film 500 nm thick on a mirror, with no reflection at its front, absorbs 12.2 by direct transitions. With only the radiative loss of a perfect absorber with that gap, a film's efficiency would be 16.6%.", "Spin–orbit coupling, which is left out, narrows the least direct gap by 0.30 eV, and may move the onsets by as much. The absorption at 589 nm could then be much stronger. A solar cell's efficiency could be far from this one."]}, "run_times": {"this_property": ["HSE06 single point with band energies (7 atoms, 75 k-points, bands at 4 k-points): 38 s on 16 vCPUs (AMD EPYC).", "r²SCAN+rVV10 single point with independent-particle optics, 2 runs (7 atoms, 75 k-points): 35 s (1 k-point for the optics, 14 empty bands) and 2.3 min (38 empty bands) on 4 vCPUs (AMD EPYC).", "Together these used 22 vCPU-minutes."]}}